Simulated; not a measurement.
{"formula": "Sr2Pb2DyCu3O8", "space_group": "P4/mmm", "property": "lattice thermal conductivity", "of": {"temperature_K": 300}, "method": {"name": "harmonic phonons by finite displacements in r²SCAN", "program": "Our DFT code for the forces and phonopy 4.13 for the interpolation, with our own scripts for the force constants and sums", "known_error": "In our tests of r²SCAN, 11 of 136 crystals with a measured structure had an imaginary mode, and in 7 crystals whose lowest mode was at 20i to 73i cm⁻¹, VASP's lay within 9 cm⁻¹ of it."}, "notes": ["The vibrations are calculated without spin–orbit coupling, which can shift them with such heavy atoms.", "Our tests of these vibrations against measurement had no crystal with a partly filled 4f shell in the core.", "The remaining notes are on the crystal's structure and ground state.", "Dy is calculated as trivalent, with its 4f electrons held in the core, so their moment and levels are left out. Its PAW file is pslibrary's, regenerated with an added f projector that was set by agreement with VASP.", "r²SCAN binds monovalent Cu in oxides too weakly against divalent Cu and the metal, by about 0.1 eV for each Cu atom in our test against measurement. So it makes Cu₂O unstable against CuO and Cu, though the real one is stable.", "The ground state's values with spin–orbit coupling are our DFT code's without it, plus the changes that VASP finds in r²SCAN, since our DFT code can't add it with our PAW files that hold 4f electrons in the core.", "r²SCAN can choose the wrong magnetic order, or give one to a crystal that really has none."], "caution": "Some of these results are doubtful; see the notes after them.", "values": {"conductivity_W_per_m_K": null}, "structure": {"cell": {"a": 3.801, "c": 15.772}, "sites": [["Sr", "2g", 0, 0, 0.22], ["Pb", "2h", 0.5, 0.5, 0.3868], ["Dy", "1a", 0, 0, 0], ["Cu", "1b", 0, 0, 0.5], ["Cu", "2h", 0.5, 0.5, 0.1027], ["O", "2g", 0, 0, 0.3832], ["O", "2h", 0.5, 0.5, 0.2502], ["O", "4i", 0, 0.5, 0.0917]], "relaxed_in": "r²SCAN", "starting_structure": "a calculated one from the Materials Project"}, "ground_state": {"method": "r²SCAN", "program": "our DFT code", "energy_above_hull_meV_per_atom": 13, "magnetic_order_without_4f_moments": "antiferromagnetic"}, "notes_on_the_results": {"notes": ["No conductivity was calculated, since the Boltzmann equation needs every phonon to be real.", "There are imaginary modes at 4 of the 6 wavevectors that were calculated. The lowest calculated mode is 158i cm⁻¹ at M. It has 91% of its kinetic energy on O, and moves the atoms mostly perpendicular to c. O moves furthest. So the crystal would distort at 0 K, unless zero-point motion prevents it. Heat can make such a structure stable, which harmonic phonons can't show.", "The remaining notes are on the crystal's structure and ground state.", "The ground state's band edges weren't searched for again with spin–orbit coupling, so its gap with that may be too wide.", "Without a U, the gap in r²SCAN of a compound with moments on an open d shell can be several times too narrow."]}, "run_times": {"this_property": ["Our DFT code, r²SCAN single point, 50 runs (spin-polarised): from 52 s (32 atoms, 128 k-points) to 5.5 min (64 atoms, 64 k-points) on 16 vCPUs (AMD EPYC), summing to 2.9 h.", "Our DFT code, PBEsol+U single point, 2 runs (32 atoms, 18 k-points, spin-polarised): 65 to 78 s each on 4 vCPUs (AMD EPYC).", "Our DFT code, PBEsol+U single point, 2 runs (32 atoms, spin-polarised): 53 s (100 k-points) and 64 s (128 k-points) on 16 vCPUs (AMD EPYC).", "Our DFT code, PBEsol+U search for the lowest filling of the orbitals (32 atoms, 9 k-points, spin-polarised, light settings): 32 s on 4 vCPUs (AMD EPYC).", "Our DFT code, PBEsol+U relaxation (32 atoms, 50 k-points, spin-polarised, 9 steps): 3.3 min on 16 vCPUs (AMD EPYC).", "Our DFT code, PBEsol+U single point with band energies, 2 runs (32 atoms, 100 k-points, spin-polarised): 54 s (bands at 6 k-points) and 90 s (bands at 41 k-points) on 16 vCPUs (AMD EPYC).", "Our DFT code, PBEsol+U DFPT permittivity and Born charges with their ground state (32 atoms, 100 k-points, 576-point k-mesh for the field's response in a reduced basis, spin-polarised): 11 min on 32 vCPUs (AMD EPYC).", "phonopy, phonon spectrum and thermal properties from given force constants (16 atoms): 3 s on 4 vCPUs (AMD EPYC).", "phonopy, phonon density of states from given force constants (16 atoms): 1 s on 4 vCPUs (AMD EPYC).", "Together these used 54 vCPU-hours."]}}